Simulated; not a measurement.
{"formula": "Hf2Ir", "space_group": "Fd-3m", "property": "Mössbauer parameters", "of": {"nucleus": "193Ir"}, "method": {"name": "r²SCAN", "program": "dft", "known_error": "These runs use's own PAW data, which differ from the ground state's."}, "notes": ["Spin–orbit coupling is left out, which can move the gradients at and beside Hf and Ir. In our tests it moved some heavy elements' by next to nothing, and Bi's in Bi₂Se₃ by over half."], "caution": "The crystal's structure or ground state is in some doubt; see the notes after the results.", "values": {"sites": {"Ir": {"isomer_shift_mm_per_s": 1.93, "quadrupole_splitting_mm_per_s": 4.29, "Vzz_1e21_V_per_m2": 27.8, "asymmetry": 0, "Vzz_axis": "along ⟨111⟩"}}}, "structure": {"origin_choice": 2, "cell": {"a": 12.346}, "sites": [["Hf", "16c", 0, 0, 0], ["Hf", "48f", 0.4379, 0.125, 0.125], ["Ir", "32e", 0.2225, 0.2225, 0.2225]], "relaxed_in": "r²SCAN", "starting_structure": "a calculated one from the Materials Cloud three-dimensional crystals database, as copied in the data set Massive Atomic Diversity"}, "ground_state": {"method": "r²SCAN", "program": "dft", "energy_above_hull_meV_per_atom": 42, "magnetic_order": "none"}, "notes_on_the_results": {"notes": ["The parameters are for atoms at rest. Velocities are for the γ ray of 73 keV. The splitting has the sign of eQVzz, for the ground level's tabulated quadrupole moment Q of +751 mb (Stone, IAEA, INDC(NDS)-0833, 2021).", "By Löwdin's projections in the DFT code, Ir's d orbitals hold 7.95 electrons, and dxy + dx²−y² − (dxz + dyz)/2 − dz² is +0.01, with z along the axis of Vzz. These counts move charge from anions to cations, so they compare only between sites with like neighbours, and to about 0.03 electron. A positive imbalance makes Vzz more positive, but uneven p orbitals, which aren't counted, often outweigh it.", "The isomer shift is against Ir metal, from the density at the nucleus by a straight line that is fitted to the measured shifts of 7 sites. So few sites make the known error itself unsure, and five of them are complex ions, which we calculated in salts of our own choice.", "The remaining notes are on the crystal's structure and ground state.", "The crystal lies 42 meV per atom above another structure of this formula, one from OQMD in space group Pnma."]}, "run_times": {"this_property": ["r²SCAN single point with electric field gradients (24 atoms, 432 k-points): 69 s on 4 vCPUs (Intel Xeon).", "r²SCAN single point with electric field gradients on a coarser k-mesh as a check (24 atoms, 6×6×6 k-mesh): 2.3 min on 4 vCPUs (Intel Xeon).", "r²SCAN single point (24 atoms, 6×6×6 k-mesh): 95 s on 4 vCPUs (AMD EPYC).", "Together these used 20 vCPU-minutes."]}}